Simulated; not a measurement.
{"formula": "AlO(OH)", "space_group": "Pmn2_1", "property": "the elastic constants, and the bulk, shear and Young's moduli", "method": {"name": "small strains, starting from the crystal as relaxed in LDA", "program": "our DFT code", "run_in": "LDA", "as_run": ["Our DFT code strained the relaxed crystal, in LDA."], "in_general": "The cell is strained slightly along each independent direction, its atoms are relaxed, and the elastic constants are read from the stresses, in the ground state's own method and magnetic order. The moduli are Hill's means for a dense polycrystal at 0 K. They say how a perfect crystal gives at first, and nothing of when it yields or breaks. Our DFT code, VASP or ABINIT gives the forces and stresses, and our own scripts fit the constants to them. Outside our DFT code they also relax the atoms, and they correct VASP's stress for its cutoff."}, "notes": ["Our DFT code strained the relaxed crystal, in LDA."], "values": {"bulk_modulus_in_GPa": 198, "shear_modulus_in_GPa": 162, "Young's_modulus_in_GPa": 381}, "structure": {"cell": {"a": 2.812, "b": 4.144, "c": 4.655}, "sites": [["Al", "2a", 0, 0.2371, 0], ["O", "2a", 0, 0.0074, 0.3481], ["O", "2a", 0, 0.4932, 0.6461], ["H", "2a", 0, 0.2771, 0.5091]], "relaxed_in": "LDA", "starting_structure": "a measured one from the Crystallography Open Database"}, "notes_on_the_results": {"notes": ["Elastic constants in GPa (atoms relaxed under strains of about 1%, x along a and y in the plane of a and b): C₁₁ = 438, C₁₂ = 87.0, C₁₃ = 96.6, C₂₂ = 410, C₂₃ = 75.7, C₃₃ = 414, C₄₄ = 202, C₅₅ = 136, C₆₆ = 144.", "A polycrystal, by Hill's mean: bulk modulus 198 GPa, shear modulus 162 GPa, Young's modulus 381 GPa, Poisson's ratio 0.18."]}, "run_times": {"this_calculation": ["Our DFT code, LDA relaxation in a fixed cell for the elastic constants, 7 runs (8 atoms, 350 k-points): from 5 s (3 steps) to 10 s (5 steps) on 4 vCPUs (AMD EPYC), summing to 64 s."]}}